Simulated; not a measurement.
{"formula": "Ba3MgGa3", "space_group": "P6_3/mmc", "property": "electric field gradients and quadrupole couplings", "method": {"name": "r²SCAN", "program": "dft", "known_error": "In our tests on 74 crystals, none a known magnet or with a U, 83 quadrupole couplings lay typically 10% from the measured ones, but small ones can be far off, and in four salts with nearly degenerate d orbitals Fe's Mössbauer splittings were mostly 1.6 to 3 times too large."}, "notes": ["The gradients are for atoms at rest. Vzz is the tensor's principal value of largest size. A coupling is the size of eQVzz/h, for the isotope's tabulated quadrupole moment Q (Stone, IAEA, INDC(NDS)-0833, 2021). A site's number counts its element's sites in the structure's order.", "The gradients are those of the magnetic state, whose order, uneven filling of the orbitals or slight distortion can give a site a gradient or an asymmetry that the structure's symmetry forbids. Where it makes a site's atoms differ, the largest is given. An NQR line leaves out the hyperfine field of that order, which would split it."], "caution": "Some of these results are doubtful; see the notes after them.", "structure": {"cell": {"a": 5.782, "c": 16.329}, "sites": [["Ba", "2b", 0, 0, 0.25], ["Ba", "4f", "1/3", "2/3", 0.602], ["Mg", "2a", 0, 0, 0], ["Ga", "2c", "1/3", "2/3", 0.25], ["Ga", "4f", "1/3", "2/3", 0.1016]], "relaxed_in": "r²SCAN", "starting_structure": "a calculated one from the Alexandria database"}, "values": {"sites": {"Ba1": {"Vzz_1e21_V_per_m2": 3.3, "asymmetry": 0.02, "isotope": "137Ba", "quadrupole_coupling_size_MHz": 18.8, "highest_NQR_line_MHz": 9.4}, "Ba2": {"Vzz_1e21_V_per_m2": 2.16, "asymmetry": 0.04, "isotope": "137Ba", "quadrupole_coupling_size_MHz": 12.3, "highest_NQR_line_MHz": 6.17}, "Mg": {"Vzz_1e21_V_per_m2": -0.24, "asymmetry": 0.02, "isotope": "25Mg", "quadrupole_coupling_size_MHz": 1.14, "highest_NQR_line_MHz": 0.343}, "Ga1": {"Vzz_1e21_V_per_m2": -8.19, "asymmetry": 0.01, "Vzz_axis": "along c (towards a neighbouring Ga)", "isotope": "69Ga", "quadrupole_coupling_size_MHz": 33.9, "highest_NQR_line_MHz": 16.9}, "Ga2": {"Vzz_1e21_V_per_m2": -6.7, "asymmetry": 0.0, "Vzz_axis": "along c (towards a neighbouring Ga)", "isotope": "69Ga", "quadrupole_coupling_size_MHz": 27.7, "highest_NQR_line_MHz": 13.8}}}, "ground_state": {"method": "r²SCAN", "program": "dft", "energy_above_hull_meV_per_atom": 85, "magnetic_order": "ferromagnetic"}, "notes_on_the_results": {"notes": ["By Löwdin's projections, Ga1's p orbital along the axis of Vzz holds 0.81 electrons, and the two across it 0.78 each on average; Ga2's p orbital along the axis of Vzz holds 0.83 electrons, and the two across it 0.76 each on average. These counts move charge from anions to cations, so they compare only between sites with like neighbours, and to about 0.03 electron. In our tests an imbalance of under 0.2 electron followed the gradient poorly.", "At Ba1, Ba2 and Mg, a coarser mesh of k-points may change the gradient by up to a quarter, or by 0.04 × 10²¹ V/m² where it is small.", "The remaining notes are on the crystal's structure and ground state.", "The crystal's relaxation moved far from the starting structure.", "The crystal's relaxation began in space group Cmcm with 14 atoms in the primitive cell, and ended within 0.03 Å of the higher symmetry of space group P6_3/mmc.", "DFT often gives a metal weak moments that the real one lacks, so this one's may not be real."]}, "run_times": {"this_property": ["r²SCAN single point with electric field gradients, 2 runs (14 atoms, spin-polarised): 85 s (225 k-points) and 2.0 min (384 k-points) on 16 vCPUs (Intel Xeon).", "r²SCAN single point (14 atoms, 225 k-points, spin-polarised): 56 s on 16 vCPUs (AMD EPYC).", "Together these used 69 vCPU-minutes."]}}